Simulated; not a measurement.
{"formula": "In2Nb3S6", "space_group": "R32", "property": "optical response and colour of a metal", "method": {"name": "r²SCAN+rVV10", "program": "dft", "known_error": "In our tests on 21 metals, its reflectance near 633 nm missed the measured one by 4 percentage points in the median, but by 19 to 28 in copper, TiN and AuAl₂, and in an earlier test by 38 in VN."}, "notes": ["The spectrum is that of independent particles, without local fields or spin–orbit coupling. The free electrons' damping isn't calculated, but taken as 0.1 eV. The transitions between bands are smeared by 0.1 eV, and their lifetimes, which would smooth peaks and dips, are left out.", "A reflectance is a flat surface's at normal incidence, and the colour is that of its mirror reflection in daylight. They and ε are means over polarisations. The film is free-standing and has that mean ε, and the sunlight is AM1.5G. The sphere is far smaller than the wavelength, and a value for a range is a mean over photon energy. The dip is the lowest clear local minimum from 390 to 750 nm, and its place is only rough.", "Local fields would change ε most for light polarised perpendicular to its layers.", "The lowest plasmon is taken as the first energy at which ε₁ rises through zero with an ε₂ under 2, or under 5 if that zero is sharp. The strongest peak of energy loss can lie far higher. Over 8 eV ε₁ often grazes zero, so the plasmon can be many eV wide, and another zero could have counted. Its energy hasn't been tested against measurement."], "structure": {"cell": {"a": 5.806, "c": 24.327}, "sites": [["In", "6c", 0, 0, 0.1498], ["Nb", "3a", 0, 0, 0], ["Nb", "6c", 0, 0, 0.3331], ["S", "18f", 0.0009, 0.3356, 0.0639]], "relaxed_in": "r²SCAN+rVV10", "starting_structure": "a calculated one, made by putting other elements into a structure from the Materials Project or the Crystallography Open Database and relaxing it with the learned potential PET-OMat"}, "values": {"unscreened_plasma_energy_of_free_electrons_eV": 2.13, "least_unscreened_plasma_energy_over_polarisations_eV": 0.58, "polarisation_of_plasmon_and_onset": "across c", "lowest_plasmon_eV": 19.53, "interband_onset_eV": null, "reflectance_percent": {"450 nm": 41, "550 nm": 36, "633 nm": 38, "650 nm": 40}, "permittivity_at_633_nm": {"ε1": 8.7, "ε2": 11}, "dip_in_reflectance": {"wavelength_nm": 600, "reflectance_percent": 33}, "interband_ε2": {"0.5 eV": 4.0, "0.75 eV": 5.2, "1 eV": 3.1, "1.25 eV": 1.3, "1.5 eV": 3.9, "2 eV": 9.2, "3 eV": 13, "5 eV": 13}, "colour_CIELAB": {"L*": 67, "a*": 0, "b*": -7, "C*": 7}, "sunlight_absorbed_by_an_opaque_piece_percent": 64, "daylight_through_a_10_nm_film_percent": 41, "width_of_hyperbolic_range_eV": 0.22, "absorption_of_a_small_sphere_in_water_um2_per_um3": {"400 to 700 nm": 8.9, "700 to 1350 nm": 2.0}, "mean_interband_ε2_from_800_to_2500_nm": 3.6}, "ground_state": {"method": "r²SCAN+rVV10", "program": "dft", "energy_above_hull_meV_per_atom": 18, "magnetic_order": "none"}, "notes_on_the_results": {"notes": ["The free electrons' plasma energy is 2.13 eV (2.6 across c and 0.6 along c). The plasmon is given for light polarised across c, where the crystal conducts best. That polarisation's ε₁ first rises through zero at 0.77 eV, but with an ε₂ of 3.7 that is too damped to count as a plasmon. With such a loss a zero counts only if its width is under a fifth of its energy, and this one's width is 0.23 eV, which depends on the assumed damping. The lowest zero that is sharp, or has little loss, is the plasmon at 19.53 eV.", "Up to 8 eV, the mean ε₂ of the transitions between bands has local peaks of 5.9 at 0.8 eV, 13 at 1.9 eV, 14 at 2.7 eV and 14 at 4.9 eV. For light polarised across c, the ε₂ of the transitions between bands is already over 1 at 0.3 eV, the lowest energy that is looked at, so no onset is given. But it falls under 1 higher up. Counting only energies below 5 eV, it stays there longest from 0.83 eV, and that stretch ends at 1.26 eV. A clear window, in which it stays under 1 just above the plasmon, is looked for only where the plasmon lies under 5 eV.", "At 633 nm, depending on the polarisation, it reflects 41% across c and 32% along c, a contrast of 9 points.", "Between 0.5 and 5 eV, a small sphere of it in water absorbs with its most prominent peak at 3.67 eV, where its cross-section for each volume is 30 μm² per μm³ and ε is 1.5 + 7.5i for the polarisation that absorbs most. The sphere's plasmon needs ε₁ near −3.5 and a small ε₂.", "From 0.3 eV, the lowest energy that is looked at, to 0.52 eV the crystal is hyperbolic: ε₁ is negative for one polarisation and positive for another, and in both larger in size than ε₂. The loss matters least at 0.36 eV, where ε is −34 + 15i across c and 17 + 4.5i along c. Its upper end is set by the negative ε₁, and just beyond it ε is −7.4 + 7.8i across c."]}, "run_times": {"this_property": ["r²SCAN+rVV10 single point with independent-particle optics (11 atoms, 256 k-points, 134 bands, k·p interpolation between the k-points): 87 s on 4 vCPUs (AMD EPYC)."]}}